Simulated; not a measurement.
{"formula": "Sc2Ni3Al9", "space_group": "C2/c", "property": "electric field gradients and quadrupole couplings", "method": {"name": "r²SCAN", "program": "our DFT code", "known_error": "In our tests on 74 crystals, none a known magnet or with a U, 83 quadrupole couplings lay typically 10% from the measured ones, but small ones can be far off, and in four salts with nearly degenerate d orbitals Fe's Mössbauer splittings were mostly 1.6 to 3 times too large."}, "notes": ["The gradients are for atoms at rest. Vzz is the tensor's principal value of largest size. A coupling is the size of eQVzz/h, for the isotope's tabulated quadrupole moment Q (Stone, IAEA, INDC(NDS)-0833, 2021). A site's number counts its element's sites in the structure's order.", "The gradients are those of the magnetic state, whose order, uneven filling of the orbitals or slight distortion can give a site a gradient or an asymmetry that the structure's symmetry forbids. Where it makes a site's atoms differ, the largest is given. An NQR line leaves out the hyperfine field of that order, which would split it."], "caution": "Some of these results are doubtful; see the notes after them.", "structure": {"cell": {"a": 12.693, "b": 7.282, "c": 9.925, "beta": 115.07}, "sites": [["Sc", "8f", 0.1699, 0.0837, 0.2499], ["Ni", "4c", 0.25, 0.25, 0], ["Ni", "8f", 0.0858, 0.2433, 0.5006], ["Al", "4e", 0, 0.3604, 0.25], ["Al", "8f", 0.0587, 0.0768, 0.9253], ["Al", "8f", 0.1028, 0.4131, 0.0527], ["Al", "8f", 0.1088, 0.3101, 0.7482], ["Al", "8f", 0.2281, 0.4143, 0.4281]], "relaxed_in": "r²SCAN", "starting_structure": "a calculated one from the Alexandria database"}, "values": {"sites": {"Sc": {"Vzz_1e21_V_per_m2": -0.61, "asymmetry": 0.76, "isotope": "45Sc", "quadrupole_coupling_size_MHz": 3.24, "highest_NQR_line_MHz": 0.65}, "Ni1": {"Vzz_1e21_V_per_m2": -0.95, "asymmetry": 0.42, "isotope": "61Ni", "quadrupole_coupling_size_MHz": 3.73, "highest_NQR_line_MHz": 1.92}, "Ni2": {"Vzz_1e21_V_per_m2": 1.0, "asymmetry": 0.08, "isotope": "61Ni", "quadrupole_coupling_size_MHz": 3.92, "highest_NQR_line_MHz": 1.96}, "Al1": {"Vzz_1e21_V_per_m2": -1.66, "asymmetry": 0.14, "Vzz_axis": "at 22° to its shortest bond (to Ni)", "isotope": "27Al", "quadrupole_coupling_size_MHz": 5.9, "highest_NQR_line_MHz": 1.76}, "Al2": {"Vzz_1e21_V_per_m2": 1.25, "asymmetry": 0.05, "Vzz_axis": "at 77° to its shortest bond (to Ni)", "isotope": "27Al", "quadrupole_coupling_size_MHz": 4.43, "highest_NQR_line_MHz": 1.33}, "Al3": {"Vzz_1e21_V_per_m2": 3.28, "asymmetry": 0.03, "Vzz_axis": "at 78° to its shortest bond (to Ni)", "isotope": "27Al", "quadrupole_coupling_size_MHz": 11.6, "highest_NQR_line_MHz": 3.49}, "Al4": {"Vzz_1e21_V_per_m2": -1.53, "asymmetry": 0.19, "Vzz_axis": "at 21° to its shortest bond (to Ni)", "isotope": "27Al", "quadrupole_coupling_size_MHz": 5.43, "highest_NQR_line_MHz": 1.62}, "Al5": {"Vzz_1e21_V_per_m2": 1.08, "asymmetry": 0.22, "Vzz_axis": "at 72° to its shortest bond (to Ni)", "isotope": "27Al", "quadrupole_coupling_size_MHz": 3.84, "highest_NQR_line_MHz": 1.14}}}, "ground_state": {"method": "r²SCAN", "program": "our DFT code", "energy_above_hull_meV_per_atom": 0, "magnetic_order": "ferromagnetic", "kind_of_order_is_decided_in_this_method": false}, "notes_on_the_results": {"notes": ["By Löwdin's projections, Al1's p orbital along the axis of Vzz holds 0.81 electrons, and the two across it 0.74 each on average; Al3's p orbital along the axis of Vzz holds 0.64 electrons, and the two across it 0.83 each on average; Al4's p orbital along the axis of Vzz holds 0.82 electrons, and the two across it 0.75 each on average. These counts move charge from anions to cations, so they compare only between sites with like neighbours, and to about 0.03 electron. In our tests an imbalance of under 0.2 electron followed the gradient poorly.", "The gradient at Ni1 and Ni2 is less sure than the known error says. In our repeats of gradients over 0.3 × 10²¹ V/m² that passed our other checks, our DFT code's and VASP's sizes differed by over a quarter at 17 of 48 sites of Ni and 12 of 44 of Ir, against 4% of all others.", "At Sc, Ni1 and Ni2, a coarser mesh of k-points may change the gradient by up to a quarter, or by 0.04 × 10²¹ V/m² where it is small.", "The remaining notes are on the crystal's structure and ground state.", "The magnetic order is undecided, since the lowest states are too close to rank with confidence. DFT often gives a metal weak moments that the real one lacks, so this one's may not be real."]}, "run_times": {"this_property": ["Our DFT code, r²SCAN single point with electric field gradients, 2 runs (28 atoms, spin-polarised): 80 s (144 k-points) and 99 s (245 k-points) on 16 vCPUs (AMD EPYC).", "Our DFT code, r²SCAN single point (28 atoms, 240 k-points, spin-polarised): 2.2 min on 16 vCPUs (AMD EPYC).", "Together these used 83 vCPU-minutes."]}}